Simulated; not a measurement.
{"formula": "LuZnPO", "space_group": "R-3m", "property": "lattice thermal conductivity", "of": {"temperature_K": 600}, "method": {"name": "the phonons' Boltzmann equation with three-phonon, four-phonon and isotope scattering, and wave-like tunnelling between branches, on forces from r²SCAN", "program": "The DFT code, phono3py 4.13 and FourPhonon 1.3, with our own scripts for the force constants", "known_error": "In our test of r²SCAN near 300 K on 7 crystals with such strongly damped phonons, it was typically a factor of 1.4 from the measured value, and mostly too low."}, "notes": ["The crystal is taken as perfectly ordered, and any mixing of its elements on one kind of site, as in a solid solution, would usually lower the conductivity, and greatly if their masses differ widely.", "The conductivity is a mean over directions, for the perfect lattice as it is at 0 K, whether or not that survives to this temperature.", "The force constants were fitted to the forces in 108 randomly displaced supercells, with Born charges found by perturbation theory with r²SCAN.", "The strongest bonds set the cubic forces' share, which says little of a loosely held atom.", "The carriers' medians are weighted by the heat that each mode carries, and that of the free path needn't be the product of the other two. These medians follow whichever modes still carry the heat, so more scattering can raise them.", "Branches are counted from the lowest at each wavevector.", "The phonons' mesh has 1,521 wavevectors, and a listed mode's share of the heat is that of all its equivalent wavevectors together. The modes nearest Γ also stand for the longer waves that the mesh misses, so their shares, and those of the lowest frequencies, depend on the mesh.", "Tunnelling between branches is in the conductivity, and is left out of the shares of the heat and of the medians.", "Wavevectors q are in the reciprocal axes of the conventional cell.", "The remaining notes are on the crystal's structure and ground state.", "The gap in r²SCAN is typically 20 to 30% too narrow, by our tests."], "caution": "Some of these results are doubtful; see the notes after them.", "structure": {"cell": {"a": 3.821, "c": 29.855}, "sites": [["Lu", "6c", 0, 0, 0.1209], ["Zn", "6c", 0, 0, 0.3039], ["P", "6c", 0, 0, 0.3892], ["O", "6c", 0, 0, 0.1944]], "relaxed_in": "r²SCAN", "starting_structure": "a calculated one, made by putting other elements into a structure from the Materials Project or the Crystallography Open Database and relaxing it with the learned potential PET-OMat"}, "values": {"conductivity_W_per_m_K": 3.0, "conductivity_by_axis_W_per_m_K": {"a": 3.5, "b": 3.5, "c": 2.1}, "isotopically_pure_conductivity_W_per_m_K": 3.0, "conductivity_in_100_nm_grains_W_per_m_K": 2.3, "conductivity_by_axis_within_one_100_nm_grain_W_per_m_K": {"a": 2.7, "b": 2.7, "c": 1.4}, "frequency_below_which_heat_is_carried_in_100_nm_grains_cm-1": {"50%": 69, "90%": 140}, "percent_of_heat_by_the_lowest_three_branches_in_100_nm_grains": 68, "lattice_thermal_diffusivity_mm2_per_s": 1.2, "isochoric_heat_capacity_MJ_per_m3_K": 2.54, "heat_carriers": {"median_free_path_nm": 20, "median_speed_km_per_s": 2.4, "median_lifetime_ps": 8.2, "percent_of_heat_capacity_that_carries_half_the_heat": 0.8}, "frequency_below_which_heat_is_carried_cm-1": {"50%": 51, "90%": 123}, "percent_of_heat_by_frequency_cm-1": {"0 to 20": 5, "20 to 40": 31, "40 to 60": 20, "60 to 80": 15, "80 to 100": 12, "100 to 120": 6, "120 to 140": 4, "140 to 160": 2, "160 to 180": 1, "over 180": 4}, "percent_of_heat_by_branch": {"1": 26, "2": 25, "3": 24, "4": 4, "5": 4, "6": 1, "7 to 24": 15}, "modes_that_carry_the_most_heat": [{"branch": 3, "at": "q = (1/13, 0, 0)", "equivalent_wavevectors": 6, "frequency_cm-1": 39, "speed_km_per_s": 4.8, "lifetime_ps": 23, "percent_of_heat": 5.3}, {"branch": 3, "at": "q = (0, 1/13, 1/3)", "equivalent_wavevectors": 6, "frequency_cm-1": 43, "speed_km_per_s": 4.7, "lifetime_ps": 20, "percent_of_heat": 3.6}, {"branch": 2, "at": "q = (1/13, 0, 0)", "equivalent_wavevectors": 6, "frequency_cm-1": 21, "speed_km_per_s": 2.6, "lifetime_ps": 50, "percent_of_heat": 3.5}, {"branch": 1, "at": "q = (1/13, 0, 1/3)", "equivalent_wavevectors": 6, "frequency_cm-1": 24, "speed_km_per_s": 2.7, "lifetime_ps": 57, "percent_of_heat": 3.5}, {"branch": 3, "at": "q = (1/13, 0, 1/3)", "equivalent_wavevectors": 6, "frequency_cm-1": 41, "speed_km_per_s": 4.4, "lifetime_ps": 15, "percent_of_heat": 2.4}, {"branch": 3, "at": "q = (0, 0, 1/3)", "equivalent_wavevectors": 2, "frequency_cm-1": 19, "speed_km_per_s": 5.1, "lifetime_ps": 60, "percent_of_heat": 2.2}, {"branch": 1, "at": "q = (1/13, 0, 0)", "equivalent_wavevectors": 6, "frequency_cm-1": 21, "speed_km_per_s": 2.8, "lifetime_ps": 27, "percent_of_heat": 2.1}, {"branch": 2, "at": "q = (1/13, 0, 1/3)", "equivalent_wavevectors": 6, "frequency_cm-1": 26, "speed_km_per_s": 2.9, "lifetime_ps": 29, "percent_of_heat": 2.1}], "heat_capacity_weighted_anharmonic_linewidth_percent_of_frequency": 4.5, "cubic_forces_at_classical_thermal_displacements_percent_of_harmonic": 25, "four_phonon_percent_of_heat_carrying_phonons_scattering": 13, "tunnelling_percent_of_conductivity": 9}, "ground_state": {"method": "r²SCAN", "program": "dft", "energy_above_hull_meV_per_atom": 0, "magnetic_order": "none"}, "notes_on_the_results": {"notes": ["The conductivity would be 16% higher without four-phonon scattering, and unchanged in the relaxation-time approximation.", "Our own correction for the longest sound waves, which phono3py's mesh samples poorly, gives 10% of the conductivity.", "The grains' walls are taken to scatter every phonon. The conductivity in grains includes 0.27 W/(m K) of tunnelling, which was calculated again with the walls' scattering added to the modes' widths. The values by axis within one grain include tunnelling.", "Tunnelling isn't calculated again for the mean values without four-phonon scattering and with one isotope of each element, but is held at 0.27 W/(m K).", "By the fitted force constants, the lowest optical mode at Γ is 81 cm⁻¹, moving the atoms mostly perpendicular to c, with 55% of its kinetic energy on Lu, 31% on Zn and 13% on P; and the lowest mode of the waves that double the cell, at q = (0, 0, 3/2), is 35 cm⁻¹, moving the atoms mostly perpendicular to c, with 81% of its kinetic energy on Lu. Under 40 cm⁻¹ the fit can be off by tens of cm⁻¹, and can hide a weak instability. A mode can be low because its atoms are heavy, so these shares needn't show which atom is held most loosely.", "At 600 K its phonons are strongly damped. Heat then also shifts their frequencies, which is left out, and can change the value by a third or more.", "A separate calculation of its harmonic spectrum, by frozen waves, found no imaginary mode at its own wavevectors.", "The remaining notes are on the crystal's structure and ground state.", "Learned potentials relaxed some other structures of this formula and put them higher, and DFT didn't calculate them, so one may still be lower."]}, "run_times": {"this_property": ["Drawing of randomly displaced supercells: 1 s on 4 vCPUs (Intel Xeon).", "r²SCAN single point, 58 runs: from 17 s (24 atoms, 18 k-points) to 60 s (40 atoms, 10 k-points) on 4 vCPUs (Intel Xeon), summing to 36 min.", "r²SCAN single point, 54 runs: from 10 s (32 atoms, 18 k-points) to 34 s (40 atoms, 36 k-points) on 16 vCPUs (Intel Xeon), summing to 16 min.", "r²SCAN DFPT permittivity and Born charges with their ground state (8 atoms, 242 k-points, further k-points of its own for the field's response): 31 s on 16 vCPUs (Intel Xeon).", "phono3py and FourPhonon, phonon Boltzmann transport with three-phonon scattering and randomly sampled four-phonon processes, after a fit of force constants to given forces (8 atoms, 1,521 three-phonon q-points): 3.0 min on 16 vCPUs (Intel Xeon).", "Together these used 7.6 vCPU-hours."]}}